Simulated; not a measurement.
{"material": "ZnPS₃ on phosphorene", "family": "stacked monolayers of unlike semiconductors", "design": {"first": "phosphorene", "second": "ZnPS3"}, "what": "The band offsets of one monolayer on another. The barrier for an electron is the second sheet's conduction edge less the first's, and for a hole the first's valence edge less the second's. Where a sheet's two faces are of different elements, the one named last faces the other sheet. A polar sheet's free structure may be given either way up. No sheet's stability was tested. Structures are Cartesian, in Å.", "method": "Each free sheet is relaxed in r²SCAN+rVV10 within its structure type, after a rough relaxation in PBEsol. Its band edges against the vacuum are HSE06's, with r²SCAN's shift by spin–orbit coupling. A slightly strained common cell, relaxed in r²SCAN+rVV10, adds the dipole that joining makes. It stands for a twisted or incommensurate stack, on which the spacing and binding depend. The sheets' mixing of states and screening of each other are left out, as are excitons, and an alloy is one ordered cell. All is in VASP, without spin polarisation.", "check_against_measurements": {"summary": "No barrier for electrons was scored against a measurement in this family. Five between dichalcogenides of Mo, W or Pt were missed by 0.07 eV on average (Baranowski 2017, Li 2021, Catanzaro 2023, Zhao 2024, Zhang 2025). The one that was found for another sheet, from MoS₂ into BN, is converted from two measurements for holes that disagree (Xing 2020, Huberich 2026), and the calculation is 1.3 eV under their mean. The barrier for holes failed its check, mostly through doubtful measurements that it missed by up to 2.8 eV, as from WSe₂ into SnS₂ (Zribi 2019). It was 0.4 to 0.5 eV too small into BN from three dichalcogenides (Ulstrup 2019, Sushko 2020, Magorrian 2022), and 0.4 too large from MoSe₂ into PbI₂ (Xiao 2020). From WS₂ into GaS it is 0.97 eV, against 0.58 for stoichiometric GaS and 0.92 for a sulphur-poor film (Lu 2021). The least change below is a guess from those misses. No binding energy was checked.", "properties": {"barrier for electrons": {"bar": "unchecked", "least_change_taken_as_resolved": "0.6 eV"}}, "failed": {"barrier for holes": "an error in a change of 1.12 eV, against a bar of 0.35 and 1.07 for predicting no change, mostly through three doubtful measurements among nine"}}, "caution": "Some of these results are doubtful; see the notes after them.", "first": {"name": "phosphorene", "formula": "P", "structure_type": "puckered, like black phosphorus", "edges_against_the_facing_vacuum_eV": {"r2SCAN": {"valence": -5.189, "conduction": -4.121}, "HSE06": {"valence": -5.442, "conduction": -3.887}, "HSE06_with_spin_orbit_shift": {"valence": -5.441, "conduction": -3.887}}, "edges_in_this_cell's_zone": ["0.09 Å⁻¹ from Γ", "Γ"], "gap_eV": 1.554, "least_direct_gap_eV": 1.555, "vacuum_rise_from_far_to_facing_side_eV": 0.0, "before_relaxing": {"symbols": ["P", "P", "P", "P"], "cell": [[3.2956, 0.0, 0.0], [0.0, 4.5368, 0.0], [0.0, 0.0, 16.0972]], "positions": [[0.0, 0.362944, 9.0972], [1.6478, 1.905456, 9.0972], [1.6478, 2.631344, 7.0], [0.0, -0.362944, 7.0]]}, "relaxed": {"symbols": ["P", "P", "P", "P"], "cell": [[3.280529, 0.0, 0.0], [0.0, 4.582374, 0.0], [0.0, 0.0, 16.082284]], "positions": [[0.0, 0.414175, 9.082284], [1.640265, 1.877012, 9.082284], [1.640265, 2.705361, 7.0], [0.0, 4.168199, 7.0]]}}, "second": {"name": "ZnPS3", "formula": "ZnPS3", "structure_type": "a honeycomb of cations around pairs of P, like FePS₃", "edges_against_the_facing_vacuum_eV": {"r2SCAN": {"valence": -6.322, "conduction": -3.535}, "HSE06": {"valence": -6.744, "conduction": -3.314}, "HSE06_with_spin_orbit_shift": {"valence": -6.748, "conduction": -3.318}}, "edges_in_this_cell's_zone": ["K", "Γ"], "gap_eV": 3.43, "least_direct_gap_eV": 3.683, "vacuum_rise_from_far_to_facing_side_eV": 0.0, "before_relaxing": {"symbols": ["Zn", "P", "S", "Zn", "P", "S", "S", "S", "S", "S"], "cell": [[6.01046, -0.0, 0.0], [-3.00523, 5.205211, 0.0], [0.0, 0.0, 17.233791]], "positions": [[-0.002636, 3.471663, 8.616895], [-0.002636, 0.001522, 7.511393], [1.977072, 0.001522, 7.0], [3.002595, 1.736592, 8.616895], [3.002595, 5.206733, 9.722397], [3.992448, 3.492256, 10.233791], [0.987218, 1.715998, 10.233791], [1.022887, 5.206733, 10.233791], [2.012741, 3.492256, 7.0], [-0.992489, 1.715998, 7.0]]}, "relaxed": {"symbols": ["Zn", "P", "S", "Zn", "P", "S", "S", "S", "S", "S"], "cell": [[5.941912, 0.0, 0.0], [-2.970956, 5.145847, 0.0], [0.0, 0.0, 17.199653]], "positions": [[-0.002606, 3.432069, 8.599826], [5.939306, 0.001505, 7.505527], [1.957733, 0.001505, 6.999999], [2.96835, 1.716787, 8.599826], [5.939306, 0.001505, 9.694125], [3.948519, 3.449649, 10.199653], [0.977563, 1.699208, 10.199653], [3.978968, 0.001505, 10.199653], [1.988181, 3.449649, 6.999999], [4.959137, 1.699208, 6.999999]]}}, "alignment": "type I, with both carriers lowest in phosphorene", "barriers_from_first_into_second_eV": {"electron": 0.499, "hole": 1.377}, "stack": {"principal_strains": [[0.0231, -0.0136], [0.0142, -0.0216]], "spacing_A": 3.518, "rigid_binding_meV_per_A2": 15.91, "rise_of_second_sheet_by_the_dipole_eV": -0.07, "before_relaxing": {"symbols": ["P", "P", "P", "P", "P", "P", "P", "P", "P", "P", "P", "P", "P", "P", "P", "P", "P", "P", "P", "P", "P", "P", "P", "P", "P", "P", "P", "P", "P", "P", "P", "P", "P", "P", "P", "P", "P", "P", "P", "P", "P", "P", "P", "P", "P", "P", "P", "P", "Zn", "P", "S", "Zn", "P", "S", "S", "S", "S", "S", "Zn", "P", "S", "Zn", "P", "S", "S", "S", "S", "S", "Zn", "P", "S", "Zn", "P", "S", "S", "S", "S", "S", "Zn", "P", "S", "Zn", "P", "S", "S", "S", "S", "S", "Zn", "P", "S", "Zn", "P", "S", "S", "S", "S", "S", "Zn", "P", "S", "Zn", "P", "S", "S", "S", "S", "S"], "cell": [[10.069156, 0.0, 0.0], [-0.0, 18.079371, 0.0], [0.0, 0.0, 22.692938]], "positions": [[-0.0, 0.408523, 9.082284], [1.678193, 1.851398, 9.082284], [1.678193, 2.668444, 7.0], [-0.0, 4.11132, 7.0], [-0.0, 4.928366, 9.082284], [1.678193, 6.371241, 9.082284], [1.678193, 7.188286, 7.0], [-0.0, 8.631162, 7.0], [-0.0, 9.448209, 9.082284], [1.678193, 10.891084, 9.082284], [1.678193, 11.708129, 7.0], [-0.0, 13.151005, 7.0], [-0.0, 13.968051, 9.082284], [1.678193, 15.410926, 9.082284], [1.678193, 16.227972, 7.0], [-0.0, 17.670848, 7.0], [3.356385, 0.408523, 9.082284], [5.034578, 1.851398, 9.082284], [5.034578, 2.668444, 7.0], [3.356385, 4.11132, 7.0], [3.356385, 4.928366, 9.082284], [5.034578, 6.371241, 9.082284], [5.034578, 7.188286, 7.0], [3.356385, 8.631162, 7.0], [3.356385, 9.448209, 9.082284], [5.034578, 10.891084, 9.082284], [5.034578, 11.708129, 7.0], [3.356385, 13.151005, 7.0], [3.356385, 13.968051, 9.082284], [5.034578, 15.410926, 9.082284], [5.034578, 16.227972, 7.0], [3.356385, 17.670848, 7.0], [6.71277, 0.408523, 9.082284], [8.390964, 1.851398, 9.082284], [8.390964, 2.668444, 7.0], [6.71277, 4.11132, 7.0], [6.71277, 4.928366, 9.082284], [8.390963, 6.371241, 9.082284], [8.390963, 7.188286, 7.0], [6.71277, 8.631162, 7.0], [6.71277, 9.448209, 9.082284], [8.390963, 10.891084, 9.082284], [8.390963, 11.708129, 7.0], [6.71277, 13.151005, 7.0], [6.71277, 13.968051, 9.082284], [8.390963, 15.410926, 9.082284], [8.390963, 16.227972, 7.0], [6.71277, 17.670848, 7.0], [7.025714, 12.222914, 14.093111], [0.312944, 12.222914, 15.18741], [3.686528, 14.242026, 15.692938], [3.669329, 12.222914, 14.093111], [0.312944, 12.222914, 12.998812], [3.686529, 10.203801, 12.493284], [5.347522, 13.247911, 12.493284], [1.973937, 13.217029, 12.493284], [5.347522, 11.197916, 15.692938], [1.973937, 11.228798, 15.692938], [1.991136, 9.209686, 14.093111], [5.347522, 9.209685, 15.18741], [8.721106, 11.228798, 15.692938], [8.703907, 9.209685, 14.093111], [5.347522, 9.209685, 12.998812], [8.721107, 7.190572, 12.493284], [0.312944, 10.234682, 12.493284], [7.008515, 10.203801, 12.493284], [0.312944, 8.184688, 15.692938], [7.008515, 8.215569, 15.692938], [7.025714, 6.196457, 14.093111], [0.312944, 6.196457, 15.18741], [3.686528, 8.215569, 15.692938], [3.669329, 6.196457, 14.093111], [0.312944, 6.196457, 12.998812], [3.686529, 4.177344, 12.493284], [5.347522, 7.221454, 12.493284], [1.973937, 7.190572, 12.493284], [5.347522, 5.171459, 15.692938], [1.973937, 5.202341, 15.692938], [1.991137, 3.183229, 14.093111], [5.347522, 3.183228, 15.18741], [8.721106, 5.202341, 15.692938], [8.703907, 3.183228, 14.093111], [5.347522, 3.183228, 12.998812], [8.721107, 1.164115, 12.493284], [0.312944, 4.208225, 12.493284], [7.008515, 4.177344, 12.493284], [0.312944, 2.158231, 15.692938], [7.008515, 2.189112, 15.692938], [7.025714, 0.17, 14.093111], [0.312944, 0.17, 15.18741], [3.686528, 2.189112, 15.692938], [3.669329, 0.17, 14.093111], [0.312944, 0.17, 12.998812], [3.686529, 16.230258, 12.493284], [5.347522, 1.194997, 12.493284], [1.973937, 1.164115, 12.493284], [5.347522, 17.224373, 15.692938], [1.973937, 17.255255, 15.692938], [1.991136, 15.236143, 14.093111], [5.347522, 15.236142, 15.18741], [8.721106, 17.255255, 15.692938], [8.703907, 15.236142, 14.093111], [5.347522, 15.236142, 12.998812], [8.721106, 13.217029, 12.493284], [0.312944, 16.261139, 12.493284], [7.008515, 16.230258, 12.493284], [0.312944, 14.211145, 15.692938], [7.008515, 14.242026, 15.692938]]}, "relaxed": {"symbols": ["P", "P", "P", "P", "P", "P", "P", "P", "P", "P", "P", "P", "P", "P", "P", "P", "P", "P", "P", "P", "P", "P", "P", "P", "P", "P", "P", "P", "P", "P", "P", "P", "P", "P", "P", "P", "P", "P", "P", "P", "P", "P", "P", "P", "P", "P", "P", "P", "Zn", "P", "S", "Zn", "P", "S", "S", "S", "S", "S", "Zn", "P", "S", "Zn", "P", "S", "S", "S", "S", "S", "Zn", "P", "S", "Zn", "P", "S", "S", "S", "S", "S", "Zn", "P", "S", "Zn", "P", "S", "S", "S", "S", "S", "Zn", "P", "S", "Zn", "P", "S", "S", "S", "S", "S", "Zn", "P", "S", "Zn", "P", "S", "S", "S", "S", "S"], "cell": [[10.069156, 0.0, 0.0], [0.0, 18.079371, 0.0], [0.0, 0.0, 22.827012]], "positions": [[0.003105, 0.406487, 9.103717], [1.680307, 1.865221, 9.096277], [1.680018, 2.661328, 7.005712], [0.001362, 4.113036, 7.0], [-0.001304, 4.921524, 9.083264], [1.676681, 6.375156, 9.084823], [1.67963, 7.184688, 7.001564], [0.001433, 8.637129, 7.007482], [0.001676, 9.434339, 9.098612], [1.680888, 10.894196, 9.104473], [1.681363, 11.701058, 7.014233], [0.002727, 13.154283, 7.012275], [0.005648, 13.961364, 9.099836], [1.683047, 15.41735, 9.101448], [1.68135, 16.222755, 7.012592], [0.002758, 17.67557, 7.015386], [3.358512, 0.403556, 9.104479], [5.036314, 1.863313, 9.096233], [5.035923, 2.661827, 7.00633], [3.357767, 4.114366, 7.00183], [3.355183, 4.921991, 9.086135], [5.033652, 6.375286, 9.08758], [5.035823, 7.184365, 7.0037], [3.358064, 8.637215, 7.006456], [3.358674, 9.434818, 9.097209], [5.037361, 10.896035, 9.102874], [5.03716, 11.701713, 7.013395], [3.359009, 13.155154, 7.012517], [3.36056, 13.960107, 9.101845], [5.04093, 15.414063, 9.100296], [5.037541, 16.223987, 7.013022], [3.359111, 17.67717, 7.013869], [6.715546, 0.403314, 9.104555], [8.391752, 1.864522, 9.09716], [8.392488, 2.660764, 7.006059], [6.714745, 4.113617, 7.001102], [6.711557, 4.922098, 9.085148], [8.389865, 6.375739, 9.085243], [8.39246, 7.183849, 7.001684], [6.71403, 8.63641, 7.006795], [6.713692, 9.43531, 9.096841], [8.394216, 10.894193, 9.104853], [8.393397, 11.700218, 7.014274], [6.716138, 13.154593, 7.011562], [6.719593, 13.959566, 9.100095], [8.396537, 15.417321, 9.100656], [8.393543, 16.22247, 7.012036], [6.715515, 17.677008, 7.013995], [7.024972, 12.22893, 14.216313], [0.310785, 12.227627, 15.310058], [3.665524, 14.248538, 15.825315], [3.655088, 12.229272, 14.217963], [0.313097, 12.221991, 13.11707], [3.666969, 10.202674, 12.617149], [5.341727, 13.263431, 12.615776], [1.995439, 13.211036, 12.601672], [5.346484, 11.181955, 15.814867], [1.993131, 11.235623, 15.822518], [1.989804, 9.212041, 14.218489], [5.346298, 9.21604, 15.312427], [8.700863, 11.235237, 15.824549], [8.689334, 9.212507, 14.219629], [5.349809, 9.205702, 13.12222], [8.704547, 7.187502, 12.614828], [0.310519, 10.25188, 12.621655], [7.030402, 10.20538, 12.615711], [0.311834, 8.168256, 15.813781], [7.027957, 8.222485, 15.824057], [7.024709, 6.200442, 14.218487], [0.312315, 6.20039, 15.314367], [3.666974, 8.222625, 15.824485], [3.653242, 6.199712, 14.219605], [0.316364, 6.192581, 13.124883], [3.668949, 4.168517, 12.611711], [5.349268, 7.23917, 12.621609], [1.999373, 7.188659, 12.617213], [5.346537, 5.153315, 15.812165], [1.993969, 5.208865, 15.827012], [1.989036, 3.188373, 14.219514], [5.346978, 3.18559, 15.311789], [8.700698, 5.209633, 15.825355], [8.687814, 3.186357, 14.22028], [5.350201, 3.177299, 13.121018], [8.700711, 1.156363, 12.614835], [0.31614, 4.222885, 12.625698], [7.03564, 4.168652, 12.616321], [0.311463, 2.140875, 15.81173], [7.028535, 2.19454, 15.826296], [7.024316, 0.170794, 14.218036], [0.311525, 0.172593, 15.310974], [3.66547, 2.196045, 15.823891], [3.6532, 0.169071, 14.219233], [0.313451, 0.159848, 13.119629], [3.663143, 16.223928, 12.606911], [5.347595, 1.205655, 12.626602], [1.996748, 1.155678, 12.615818], [5.346194, 17.206961, 15.812732], [1.992868, 17.26103, 15.825685], [1.99148, 15.239427, 14.214101], [5.345416, 15.239585, 15.31048], [8.700163, 17.261728, 15.824821], [8.687795, 15.238704, 14.216212], [5.346537, 15.231413, 13.118186], [8.696462, 13.210533, 12.60759], [0.308695, 16.273713, 12.616486], [7.028161, 16.22346, 12.603657], [0.31184, 14.19413, 15.812902], [7.027578, 14.248568, 15.824244]]}}, "notes_on_the_results": {"warnings": ["One barrier is too near zero for this method to settle the type of alignment."]}, "run_times": ["r²SCAN+rVV10 relaxation of a free sheet in VASP, on 10×7 k-points (4 atoms): 327 s on 16 vCPUs (Intel Xeon).", "r²SCAN and HSE06 bands of a free sheet in VASP, on 14×10 k-points (4 atoms): 232 s on 16 vCPUs (AMD EPYC).", "r²SCAN bands of a free sheet with spin–orbit coupling in VASP, on 42×30 k-points (4 atoms): 852 s on 16 vCPUs (AMD EPYC).", "r²SCAN+rVV10 relaxation of a free sheet in VASP, on 6×6 k-points (10 atoms): 965 s on 16 vCPUs (AMD EPYC).", "r²SCAN and HSE06 bands of a free sheet in VASP, on 6×6 k-points (10 atoms): 198 s on 60 vCPUs (AMD EPYC).", "r²SCAN bands of a free sheet with spin–orbit coupling in VASP, on 6×6 k-points (10 atoms): 126 s on 60 vCPUs (Intel Xeon).", "r²SCAN+rVV10 search for the stack's spacing in VASP, on 2×2 k-points (108 atoms): 1,480 s on 60 vCPUs (Intel Xeon).", "r²SCAN+rVV10 relaxation of the stack in VASP, on 2×2 k-points (108 atoms): 1,199 s on 60 vCPUs (Intel Xeon).", "r²SCAN+rVV10 energy and dipole of the stack in VASP, on 2×2 k-points (108 atoms): 509 s on 60 vCPUs (Intel Xeon).", "r²SCAN+rVV10 energy and dipole of the stack's lower sheet in VASP, on 2×2 k-points (48 atoms): 496 s on 60 vCPUs (Intel Xeon).", "r²SCAN+rVV10 energy and dipole of the stack's upper sheet in VASP, on 2×2 k-points (60 atoms): 395 s on 60 vCPUs (AMD EPYC)."]}